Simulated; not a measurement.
{"formula": "Hf3RhGe3", "space_group": "C2/m", "property": "electric field gradients and quadrupole couplings", "method": {"name": "r²SCAN", "program": "dft", "known_error": "In our tests on 74 crystals, 83 quadrupole couplings of various elements lay typically 10% from the measured ones, and within 25% four times in five, though small ones can be far off."}, "notes": ["The gradients are for atoms at rest. Vzz is the tensor's principal value of largest size. A coupling is the size of eQVzz/h, for the isotope's tabulated quadrupole moment Q (Stone, IAEA, INDC(NDS)-0833, 2021). A site's number counts its element's sites in the structure's order.", "Spin–orbit coupling is left out, which can move the gradients at and beside Hf. In our tests it moved some heavy elements' by next to nothing, and Bi's in Bi₂Se₃ by over half."], "caution": "Some of these results are doubtful; see the notes after them.", "values": {"sites": {"Hf1": {"Vzz_1e21_V_per_m2": -10.4, "asymmetry": 0.69, "isotope": "177Hf", "quadrupole_coupling_size_MHz": 845, "highest_NQR_line_MHz": 172}, "Hf2": {"Vzz_1e21_V_per_m2": -5.94, "asymmetry": 0.99, "isotope": "177Hf", "quadrupole_coupling_size_MHz": 484, "highest_NQR_line_MHz": 92.6}, "Hf3": {"Vzz_1e21_V_per_m2": -6.22, "asymmetry": 0.49, "isotope": "177Hf", "quadrupole_coupling_size_MHz": 507, "highest_NQR_line_MHz": 106}, "Rh": {"Vzz_1e21_V_per_m2": 6.02, "asymmetry": 0.12}, "Ge1": {"Vzz_1e21_V_per_m2": -5.76, "asymmetry": 0.79, "Vzz_axis": "along b", "isotope": "73Ge", "quadrupole_coupling_size_MHz": 27.3, "highest_NQR_line_MHz": 4.31}, "Ge2": {"Vzz_1e21_V_per_m2": 6.55, "asymmetry": 0.94, "Vzz_axis": "along a (towards a neighbouring Hf)", "isotope": "73Ge", "quadrupole_coupling_size_MHz": 31.1, "highest_NQR_line_MHz": 4.78}, "Ge3": {"Vzz_1e21_V_per_m2": 8.71, "asymmetry": 0.23, "Vzz_axis": "towards a neighbouring Ge", "isotope": "73Ge", "quadrupole_coupling_size_MHz": 41.3, "highest_NQR_line_MHz": 6.85}}}, "structure": {"cell": {"a": 10.088, "b": 3.964, "c": 13.05, "beta": 109.72}, "sites": [["Hf", "4i", 0.0163, 0, 0.3744], ["Hf", "4i", 0.1039, 0, 0.9208], ["Hf", "4i", 0.2374, 0, 0.2266], ["Rh", "4i", 0.2667, 0, 0.6031], ["Ge", "4i", 0.3722, 0, 0.454], ["Ge", "4i", 0.3758, 0, 0.9258], ["Ge", "4i", 0.4831, 0, 0.768]], "relaxed_in": "r²SCAN", "starting_structure": "a calculated one from the Alexandria database"}, "ground_state": {"method": "r²SCAN", "program": "dft", "energy_above_hull_meV_per_atom": 34, "magnetic_order": "none"}, "notes_on_the_results": {"notes": ["By Löwdin's projections, Ge1's p orbital along the axis of Vzz holds 1.08 electrons, and the two across it 0.99 each on average; Ge2's p orbital along the axis of Vzz holds 0.95 electrons, and the two across it 1.05 each on average; Ge3's p orbital along the axis of Vzz holds 0.91 electrons, and the two across it 1.09 each on average. These counts move charge from anions to cations, so they compare only between sites with like neighbours, and to about 0.03 electron. In our tests an imbalance of under 0.2 electron followed the gradient poorly.", "At Hf1, Hf2, Hf3 and Rh, a coarser mesh of k-points may change the gradient by up to a quarter, or by 0.04 × 10²¹ V/m² where it is small.", "Where the asymmetry is near 1, Vzz's sign and axis say little."]}, "run_times": {"this_property": ["r²SCAN single point with electric field gradients, 2 runs (14 atoms): 25 s (864 k-points) and 36 s (441 k-points) on 16 vCPUs.", "r²SCAN single point (14 atoms, 441 k-points): 18 s on 16 vCPUs (AMD EPYC).", "Together these used 21 vCPU-minutes."]}}